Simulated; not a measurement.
{"material": "PdSb on ZnO(0001)", "family": "contacts to zinc oxide and gallium oxide", "design": {"semiconductor": "ZnO", "face": "(0001)", "contact": "PdSb"}, "name": "PdSb on ZnO(0001)", "semiconductor": "ZnO", "semiconductor_face": "(0001)", "contact": "PdSb", "contact_structure": "relaxed from COD 1538673", "contact_space_group": "P6_3/mmc", "spin": "none, so any magnetic order is left out", "terminating_element": null, "segregated_element": null, "method": "Periodic cells of alternating semiconductor and contact, each with two interfaces and its own orientation of the contact, which takes the strain. The learned potential PET-MAD chose each cell's endings and arrangement. Our DFT code then relaxed all but the semiconductor's middle in r²SCAN (PAW, 480 eV). A barrier joins r²SCAN's Fermi level to the bulk's HSE06 band edges through the electrostatic potential in that middle, with spin–orbit coupling in the valence edge. It is the named face's, and the interface energy is the mean of that face's and the opposite one's. The interface energy is against the bulk semiconductor and the strained contact, whose strain energy is the learned potential's, at the chemical potentials given, which are in the middle of any range that is left free, and against the pure element for any added atoms. That with no reservoir has each cell at the potentials that favour it least, of those that the two crystals allow. A relaxation has settled once its forces are under 0.12 eV/Å and the next step promises under 0.03 eV, or once they are under 0.35 eV/Å and two steps have gained under 0.03 eV.", "check_against_measurements": {"summary": "This method failed its comparison with measurements on such contacts. Against published electron barriers of 28 contacts on ZnO and β-Ga₂O₃, it was 0.57 eV off (root mean square), and 0.28 eV too low on average. The difference between two contacts was 0.75 eV off, which is worse than the 0.25 eV of predicting none, as it makes barriers vary with the metal far more than measured ones do. Compounds and interface energies are unchecked. That comparison came before the search was made to favour stoichiometric faces, and a rerun of most of its cases was still worse than predicting none. The calculated gaps of ZnO and β-Ga₂O₃ are only 2.50 and 4.19 eV, against a measured 3.35 (as quoted in Allen's thesis, University of Canterbury, 2008) and 4.88 (as quoted by Mock et al., Physical Review B 96, 245205, 2017), so hole barriers are probably too low. So these values are this method's, and aren't known to be a real contact's.", "properties": {}}, "notes": ["on this polar face the barrier is rough, as the potential's slope in the semiconductor's middle is followed in a straight line to the face", "every interface is clean and at 0 K; the search lets the outer 3 to 4 Å of each crystal mix, which for a reactive metal can take up most or all of the contact, as that may be only 11 Å thick", "the search is short and can miss the lowest arrangement, and the barriers have no image lowering or band bending", "the k-mesh is shifted to leave out the zone's centre, so states at a band's very edge aren't sampled; a negative barrier means that the Fermi level lies in the band, and its size is rough", "VASP supplied the band edges' small steps from the k-mesh to the true extrema, and the spin–orbit shift", "in choosing the cells, any more or less O than a stoichiometric face has was priced at whichever end of the semiconductor's range of chemical potentials favours it least", "the search could add or remove outer atoms, so the element that meets the contact needn't be the one that usually ends this face"], "caution": "Some of these results are doubtful; see the notes after them.", "electron_barrier_eV": 0.12, "hole_barrier_eV": 2.38, "hse06_band_gap_eV": 2.5, "interface_energy_J_per_m2": 1.16, "interface_energy_with_no_reservoir_J_per_m2": 1.28, "values_are": "means over the cells", "cells_without_a_result": 0, "barrier_standard_error_eV": 0.19, "barrier_standard_error_is": "from the 0.27 eV by which such a contact's cells usually scatter", "chemical_potentials_against_the_elements_eV": {"Zn": -1.64, "O": -1.64, "Pd": -0.44, "Sb": -0.44}, "cells": [{"contact_face": "(0001)", "contact_strains_percent": [4.3, 4.3], "area_angstrom2": 63.6, "formula": "O63Pd20Sb20Zn63", "electron_barrier_eV": 0.09, "hole_barrier_eV": 2.41, "interface_energy_J_per_m2": 1.12, "rough_electron_barrier_at_the_opposite_face_eV": 0.16, "k_mesh": [4, 4, 1], "largest_force_eV_per_angstrom": 0.075, "relaxation_settled": true, "thickest_mixed_layer_angstrom": 0.0, "contact_atoms": 40, "contact_atoms_over_3.6_angstrom_from_the_semiconductors": 26, "structure_from_the_learned_potential": {"lattice_angstrom": [[-1.619, 8.415, 0.0], [-6.478, -5.61, 0.0], [-2.352, 0.744, 37.194]], "species": ["Sb", "Sb", "Sb", "Sb", "Pd", "Pd", "Pd", "Pd", "Pd", "Sb", "Sb", "Sb", "Sb", "O", "O", "O", "O", "O", "O", "O", "Zn", "Zn", "Zn", "Zn", "Zn", "Zn", "Zn", "O", "O", "O", "O", "O", "O", "O", "Zn", "Zn", "Zn", "Zn", "Zn", "Zn", "Zn", "O", "O", "O", "O", "O", "O", "O", "Zn", "Zn", "Zn", "Zn", "Zn", "Zn", "Zn", "O", "O", "O", "O", "O", "O", "O", "Zn", "Zn", "Zn", "Zn", "Zn", "Zn", "Zn", "O", "O", "O", "O", "O", "O", "O", "Zn", "Zn", "Zn", "Zn", "Zn", "Zn", "Zn", "O", "O", "O", "O", "O", "O", "O", "Zn", "Zn", "Zn", "Zn", "Zn", "Zn", "Zn", "O", "O", "O", "O", "O", "O", "O", "Zn", "Zn", "Zn", "Zn", "Zn", "Zn", "Zn", "O", "O", "O", "O", "O", "O", "O", "Zn", "Zn", "Zn", "Zn", "Zn", "Zn", "Zn", "O", "O", "O", "O", "O", "O", "Zn", "O", "Zn", "Zn", "Zn", "Zn", "Zn", "Zn", "Sb", "Sb", "Sb", "Sb", "Pd", "Pd", "Pd", "Pd", "Pd", "Pd", "Pd", "Sb", "Sb", "Sb", "Sb", "Pd", "Pd", "Pd", "Pd", "Sb", "Sb", "Sb", "Sb", "Pd", "Pd", "Pd", "Pd"], "cartesian_positions_angstrom": [[-3.238, 3.507, -15.772], [-2.568, -0.728, -15.587], [-5.711, -3.688, -15.598], [-6.517, 0.635, -15.529], [-1.044, 3.912, -14.174], [-4.921, 4.962, -14.083], [-0.367, -0.144, -14.054], [-2.974, -0.595, -12.981], [-6.35, 0.493, -12.926], [-2.658, 5.862, -12.946], [-5.152, -2.026, -12.86], [-4.833, 2.618, -12.862], [-1.937, 1.906, -12.845], [-3.144, 5.602, -10.856], [-4.928, -2.716, -10.83], [-1.674, 2.672, -10.826], [-4.843, 2.854, -10.762], [-6.472, 0.012, -10.67], [-3.229, -0.051, -10.689], [-8.082, 2.818, -10.717], [-4.86, 4.775, -10.222], [-1.556, 4.584, -10.161], [-6.464, -3.8, -10.126], [-6.548, 1.878, -10.118], [-1.561, -0.885, -10.123], [-4.859, -0.846, -10.022], [-3.289, 1.783, -10.036], [-4.861, 4.696, -8.254], [-1.624, 4.648, -8.195], [-6.471, -3.723, -8.158], [-6.461, 1.878, -8.136], [-1.616, -0.949, -8.141], [-3.245, 1.873, -8.107], [-4.859, -0.934, -8.08], [-8.095, 2.807, -7.519], [-6.502, 0.008, -7.506], [-3.236, 5.594, -7.534], [-4.868, 2.841, -7.515], [-3.22, -0.015, -7.474], [-4.848, -2.816, -7.502], [-1.608, 2.802, -7.491], [-4.854, -2.809, -5.541], [-6.487, 0.003, -5.539], [-3.237, 0.0, -5.515], [-4.857, 2.818, -5.55], [0.0, 0.002, -5.546], [-1.618, 2.807, -5.533], [-3.24, 5.605, -5.565], [-6.476, -3.744, -4.898], [-1.624, 4.677, -4.897], [-4.866, -0.935, -4.902], [-6.476, 1.875, -4.904], [-1.613, -0.942, -4.901], [-3.244, 1.874, -4.899], [-4.854, 4.68, -4.894], [-6.478, -3.74, -2.929], [-1.619, 4.675, -2.929], [-4.858, -0.935, -2.929], [-6.478, 1.87, -2.929], [-1.619, -0.935, -2.929], [-3.239, 1.87, -2.929], [-4.858, 4.675, -2.929], [-4.858, -2.805, -2.296], [-6.478, 0.0, -2.296], [-3.239, 0.0, -2.296], [-4.858, 2.805, -2.296], [0.0, 0.0, -2.296], [-1.619, 2.805, -2.296], [-3.239, 5.61, -2.296], [-4.858, -2.805, -0.316], [-6.478, 0.0, -0.316], [-3.239, 0.0, -0.316], [-4.858, 2.805, -0.316], [0.0, 0.0, -0.316], [-1.619, 2.805, -0.316], [-3.239, 5.61, -0.316], [-6.478, -3.74, 0.316], [-1.619, 4.675, 0.316], [-4.858, -0.935, 0.316], [-6.478, 1.87, 0.316], [-1.619, -0.935, 0.316], [-3.239, 1.87, 0.316], [-4.858, 4.675, 0.316], [-6.478, -3.74, 2.296], [-1.619, 4.675, 2.296], [-4.858, -0.935, 2.296], [-6.478, 1.87, 2.296], [-1.619, -0.935, 2.296], [-3.239, 1.87, 2.296], [-4.858, 4.675, 2.296], [-4.858, -2.805, 2.929], [-6.478, 0.0, 2.929], [-3.239, 0.0, 2.929], [-4.858, 2.805, 2.929], [0.0, 0.0, 2.929], [-1.619, 2.805, 2.929], [-3.239, 5.61, 2.929], [-4.858, -2.802, 4.912], [-6.476, -0.0, 4.918], [-3.238, 0.001, 4.911], [-4.859, 2.809, 4.916], [-0.004, 0.001, 4.919], [-1.621, 2.805, 4.921], [-3.243, 5.61, 4.914], [-6.473, -3.737, 5.521], [-1.624, 4.679, 5.517], [-4.852, -0.936, 5.523], [-6.477, 1.871, 5.515], [-1.626, -0.938, 5.521], [-3.245, 1.866, 5.522], [-4.863, 4.678, 5.526], [-4.839, -0.934, 7.515], [-4.872, 4.685, 7.518], [-3.256, 1.861, 7.52], [-1.624, 4.685, 7.514], [-6.465, -3.734, 7.522], [-1.631, -0.947, 7.513], [-6.476, 1.874, 7.513], [-0.015, -0.006, 8.076], [-6.462, -0.006, 8.078], [-4.863, 2.821, 8.109], [-3.254, 5.603, 8.134], [-1.629, 2.802, 8.065], [-3.231, -0.005, 8.153], [-4.854, -2.787, 8.155], [-0.016, -0.021, 10.08], [-6.441, 0.011, 10.079], [-1.644, 2.793, 10.057], [-4.896, 2.829, 10.119], [-3.265, 5.548, 10.129], [-3.177, 0.007, 10.15], [-6.498, 1.866, 10.613], [-4.886, -2.742, 10.157], [-1.574, -0.992, 10.821], [-1.608, 4.657, 10.656], [-3.252, 1.88, 10.722], [-6.501, -3.726, 10.671], [-4.92, 4.678, 10.865], [-4.827, -0.875, 10.861], [-2.986, -1.831, 13.134], [-7.312, -0.84, 13.209], [-6.578, -4.352, 13.248], [-3.72, 2.354, 13.339], [-4.829, -0.067, 13.454], [-5.569, 4.233, 13.485], [-2.086, 7.088, 13.467], [-2.27, 0.556, 14.807], [-3.009, 4.62, 14.803], [-6.178, 1.901, 14.851], [-5.798, -2.375, 14.868], [-2.302, 7.003, 16.189], [-5.631, 4.2, 16.227], [-1.588, 2.789, 16.262], [-4.787, -0.019, 16.218], [-3.247, 4.668, 17.561], [-6.449, 1.847, 17.635], [-2.402, 0.433, 17.588], [-5.617, -2.366, 17.609], [-7.231, -0.455, 18.941], [-4.021, 2.294, 18.952], [-6.452, -4.694, 18.954], [-3.184, -1.92, 18.944], [-3.083, 4.628, 20.287], [-6.468, 1.892, 20.447], [-2.406, 0.333, 20.356], [-5.634, -2.292, 20.335]]}, "structure_relaxed_in_r2scan": {"lattice_angstrom": [[-1.619, 8.415, 0.0], [-6.478, -5.61, 0.0], [-2.333, 0.74, 37.122]], "species": ["Sb", "Sb", "Sb", "Sb", "Pd", "Pd", "Pd", "Pd", "Pd", "Sb", "Sb", "Sb", "Sb", "O", "O", "O", "O", "O", "O", "O", "Zn", "Zn", "Zn", "Zn", "Zn", "Zn", "Zn", "O", "O", "O", "O", "O", "O", "O", "Zn", "Zn", "Zn", "Zn", "Zn", "Zn", "Zn", "O", "O", "O", "O", "O", "O", "O", "Zn", "Zn", "Zn", "Zn", "Zn", "Zn", "Zn", "O", "O", "O", "O", "O", "O", "O", "Zn", "Zn", "Zn", "Zn", "Zn", "Zn", "Zn", "O", "O", "O", "O", "O", "O", "O", "Zn", "Zn", "Zn", "Zn", "Zn", "Zn", "Zn", "O", "O", "O", "O", "O", "O", "O", "Zn", "Zn", "Zn", "Zn", "Zn", "Zn", "Zn", "O", "O", "O", "O", "O", "O", "O", "Zn", "Zn", "Zn", "Zn", "Zn", "Zn", "Zn", "O", "O", "O", "O", "O", "O", "O", "Zn", "Zn", "Zn", "Zn", "Zn", "Zn", "Zn", "O", "O", "O", "O", "O", "O", "Zn", "O", "Zn", "Zn", "Zn", "Zn", "Zn", "Zn", "Sb", "Sb", "Sb", "Sb", "Pd", "Pd", "Pd", "Pd", "Pd", "Pd", "Pd", "Sb", "Sb", "Sb", "Sb", "Pd", "Pd", "Pd", "Pd", "Sb", "Sb", "Sb", "Sb", "Pd", "Pd", "Pd", "Pd"], "cartesian_positions_angstrom": [[-3.24, 3.512, -15.756], [-2.602, -0.704, -15.584], [-5.719, -3.696, -15.587], [-6.541, 0.65, -15.525], [-1.08, 3.957, -14.138], [-4.956, 4.908, -14.055], [-0.356, -0.173, -13.958], [-3.01, -0.557, -12.967], [-6.404, 0.514, -12.902], [-2.714, 5.87, -12.95], [-5.16, -2.025, -12.877], [-4.806, 2.551, -12.896], [-1.871, 1.904, -12.847], [-3.133, 5.607, -10.868], [-4.916, -2.703, -10.835], [-1.661, 2.667, -10.814], [-4.834, 2.842, -10.793], [-6.474, 0.003, -10.651], [-3.226, -0.05, -10.667], [-8.075, 2.822, -10.644], [-4.857, 4.766, -10.258], [-1.559, 4.578, -10.165], [-6.445, -3.781, -10.116], [-6.526, 1.874, -10.121], [-1.563, -0.889, -10.116], [-4.856, -0.85, -10.014], [-3.282, 1.79, -10.036], [-4.858, 4.693, -8.27], [-1.627, 4.646, -8.186], [-6.466, -3.719, -8.138], [-6.454, 1.877, -8.122], [-1.617, -0.952, -8.122], [-3.242, 1.873, -8.097], [-4.858, -0.935, -8.064], [-8.09, 2.806, -7.535], [-6.504, 0.007, -7.516], [-3.239, 5.59, -7.543], [-4.863, 2.845, -7.523], [-3.22, -0.011, -7.48], [-4.836, -2.818, -7.509], [-1.606, 2.802, -7.494], [-4.85, -2.811, -5.534], [-6.486, 0.002, -5.533], [-3.235, -0.0, -5.507], [-4.856, 2.819, -5.544], [0.001, 0.001, -5.544], [-1.616, 2.806, -5.523], [-3.24, 5.602, -5.56], [-6.473, -3.745, -4.908], [-1.623, 4.677, -4.905], [-4.866, -0.936, -4.912], [-6.475, 1.875, -4.915], [-1.61, -0.942, -4.913], [-3.243, 1.874, -4.908], [-4.852, 4.68, -4.9], [-6.478, -3.74, -2.929], [-1.619, 4.675, -2.929], [-4.858, -0.935, -2.929], [-6.478, 1.87, -2.929], [-1.619, -0.935, -2.929], [-3.239, 1.87, -2.929], [-4.858, 4.675, -2.929], [-4.858, -2.805, -2.296], [-6.478, 0.0, -2.296], [-3.239, 0.0, -2.296], [-4.858, 2.805, -2.296], [0.0, 0.0, -2.296], [-1.619, 2.805, -2.296], [-3.239, 5.61, -2.296], [-4.858, -2.805, -0.316], [-6.478, 0.0, -0.316], [-3.239, 0.0, -0.316], [-4.858, 2.805, -0.316], [0.0, 0.0, -0.316], [-1.619, 2.805, -0.316], [-3.239, 5.61, -0.316], [-6.478, -3.74, 0.316], [-1.619, 4.675, 0.316], [-4.858, -0.935, 0.316], [-6.478, 1.87, 0.316], [-1.619, -0.935, 0.316], [-3.239, 1.87, 0.316], [-4.858, 4.675, 0.316], [-6.478, -3.74, 2.296], [-1.619, 4.675, 2.296], [-4.858, -0.935, 2.296], [-6.478, 1.87, 2.296], [-1.619, -0.935, 2.296], [-3.239, 1.87, 2.296], [-4.858, 4.675, 2.296], [-4.858, -2.805, 2.929], [-6.478, 0.0, 2.929], [-3.239, 0.0, 2.929], [-4.858, 2.805, 2.929], [0.0, 0.0, 2.929], [-1.619, 2.805, 2.929], [-3.239, 5.61, 2.929], [-4.859, -2.804, 4.901], [-6.474, -0.001, 4.906], [-3.238, 0.0, 4.9], [-4.86, 2.809, 4.904], [-0.003, -0.001, 4.906], [-1.621, 2.803, 4.909], [-3.243, 5.608, 4.902], [-6.473, -3.739, 5.532], [-1.622, 4.678, 5.527], [-4.852, -0.937, 5.535], [-6.476, 1.872, 5.53], [-1.624, -0.938, 5.532], [-3.246, 1.866, 5.532], [-4.863, 4.678, 5.54], [-4.838, -0.937, 7.507], [-4.874, 4.682, 7.513], [-3.26, 1.863, 7.509], [-1.619, 4.684, 7.504], [-6.468, -3.74, 7.51], [-1.629, -0.948, 7.504], [-6.476, 1.874, 7.506], [-0.015, -0.008, 8.112], [-6.458, -0.005, 8.11], [-4.864, 2.821, 8.144], [-3.251, 5.602, 8.156], [-1.63, 2.801, 8.089], [-3.229, -0.004, 8.176], [-4.86, -2.791, 8.18], [-0.018, -0.03, 10.093], [-6.429, 0.01, 10.088], [-1.644, 2.792, 10.056], [-4.897, 2.832, 10.133], [-3.252, 5.541, 10.126], [-3.175, 0.009, 10.146], [-6.498, 1.863, 10.673], [-4.898, -2.761, 10.156], [-1.577, -0.995, 10.864], [-1.599, 4.652, 10.697], [-3.246, 1.879, 10.769], [-6.515, -3.735, 10.729], [-4.91, 4.682, 10.886], [-4.821, -0.888, 10.884], [-3.037, -1.858, 13.14], [-7.325, -0.835, 13.247], [-6.639, -4.358, 13.316], [-3.684, 2.334, 13.385], [-4.842, -0.05, 13.418], [-5.595, 4.165, 13.468], [-2.127, 7.072, 13.403], [-2.314, 0.514, 14.86], [-3.043, 4.618, 14.8], [-6.256, 1.853, 14.836], [-5.765, -2.37, 14.87], [-2.306, 6.979, 16.159], [-5.623, 4.201, 16.207], [-1.587, 2.784, 16.216], [-4.774, -0.033, 16.201], [-3.223, 4.676, 17.534], [-6.422, 1.894, 17.59], [-2.342, 0.475, 17.61], [-5.569, -2.328, 17.582], [-7.193, -0.408, 18.981], [-3.999, 2.315, 18.942], [-6.441, -4.651, 18.96], [-3.157, -1.911, 18.963], [-3.053, 4.653, 20.253], [-6.491, 1.92, 20.414], [-2.447, 0.317, 20.371], [-5.628, -2.258, 20.311]]}}, {"contact_face": "(10-10)", "contact_strains_percent": [5.1, -0.6], "area_angstrom2": 72.7, "formula": "O72Pd26Sb21Zn72", "electron_barrier_eV": 0.14, "hole_barrier_eV": 2.36, "interface_energy_J_per_m2": 1.21, "rough_electron_barrier_at_the_opposite_face_eV": 0.93, "k_mesh": [6, 2, 1], "largest_force_eV_per_angstrom": 0.1, "relaxation_settled": true, "thickest_mixed_layer_angstrom": 0.0, "contact_atoms": 47, "contact_atoms_over_3.6_angstrom_from_the_semiconductors": 33, "structure_from_the_learned_potential": {"lattice_angstrom": [[0.0, 5.61, 0.0], [-12.955, 0.0, 0.0], [-2.142, -1.041, 36.982]], "species": ["Sb", "Sb", "Sb", "Pd", "Pd", "Pd", "Pd", "Pd", "Pd", "Sb", "Sb", "Sb", "Pd", "Pd", "O", "O", "O", "O", "O", "O", "O", "O", "Zn", "Zn", "Zn", "Zn", "Zn", "Zn", "Zn", "Zn", "O", "O", "O", "O", "O", "O", "O", "O", "Zn", "Zn", "Zn", "Zn", "Zn", "Zn", "Zn", "Zn", "O", "O", "O", "O", "O", "O", "O", "O", "Zn", "Zn", "Zn", "Zn", "Zn", "Zn", "Zn", "Zn", "O", "O", "O", "O", "O", "O", "O", "O", "Zn", "Zn", "Zn", "Zn", "Zn", "Zn", "Zn", "Zn", "O", "O", "O", "O", "O", "O", "O", "O", "Zn", "Zn", "Zn", "Zn", "Zn", "Zn", "Zn", "Zn", "O", "O", "O", "O", "O", "O", "O", "O", "Zn", "Zn", "Zn", "Zn", "Zn", "Zn", "Zn", "Zn", "O", "O", "O", "O", "O", "O", "O", "O", "Zn", "Zn", "Zn", "Zn", "Zn", "Zn", "Zn", "Zn", "O", "O", "O", "O", "O", "O", "O", "O", "Zn", "Zn", "Zn", "Zn", "Zn", "Zn", "Zn", "Zn", "O", "O", "O", "O", "O", "O", "O", "O", "Zn", "Zn", "Zn", "Zn", "Zn", "Zn", "Zn", "Zn", "Pd", "Pd", "Pd", "Pd", "Pd", "Pd", "Sb", "Sb", "Sb", "Sb", "Sb", "Sb", "Pd", "Pd", "Pd", "Pd", "Pd", "Pd", "Sb", "Sb", "Sb", "Sb", "Sb", "Sb", "Pd", "Pd", "Pd", "Pd", "Pd", "Pd", "Sb", "Sb", "Sb"], "cartesian_positions_angstrom": [[-5.953, 0.064, -15.194], [-10.229, 0.068, -15.161], [-1.619, 0.058, -15.016], [-8.09, 4.259, -14.055], [-8.09, 1.492, -14.046], [-3.762, 1.465, -14.029], [-12.439, 1.465, -14.009], [-12.447, 4.263, -13.975], [-3.748, 4.261, -13.994], [-1.623, 2.857, -12.994], [-5.748, 2.858, -12.766], [-10.444, 2.857, -12.755], [-5.987, 0.041, -12.636], [-10.196, 0.042, -12.615], [-1.62, 2.802, -10.923], [-4.966, 2.807, -10.798], [-11.226, 2.808, -10.79], [-3.253, 5.59, -10.77], [0.016, 5.591, -10.77], [-6.467, 5.608, -10.539], [-9.722, 5.608, -10.523], [-8.098, 2.8, -10.628], [-3.293, 1.808, -10.24], [-12.903, 1.809, -10.237], [-1.619, 4.775, -10.22], [-8.092, 4.632, -10.102], [-4.797, 4.701, -10.091], [-11.396, 4.703, -10.085], [-9.613, 1.845, -9.966], [-6.578, 1.843, -9.976], [-3.233, 1.89, -8.25], [-0.006, 1.89, -8.249], [-1.619, 4.677, -8.211], [-4.836, 4.66, -8.114], [-11.356, 4.66, -8.109], [-8.095, 4.674, -8.082], [-6.461, 1.869, -8.03], [-9.732, 1.87, -8.022], [-3.216, 0.021, -7.56], [-0.024, 0.021, -7.557], [-8.095, 2.818, -7.451], [-1.62, 2.82, -7.576], [-6.465, 5.58, -7.488], [-9.727, 5.578, -7.487], [-4.818, 2.799, -7.491], [-11.378, 2.799, -7.488], [-9.728, -0.005, -5.506], [-11.358, 2.805, -5.517], [-6.465, -0.004, -5.508], [-8.096, 2.805, -5.482], [-3.225, 0.01, -5.569], [-4.836, 2.805, -5.52], [-0.014, 0.01, -5.568], [-1.62, 2.808, -5.587], [-11.356, 4.68, -4.91], [-0.02, 1.866, -4.907], [-8.097, 4.684, -4.899], [-9.729, 1.869, -4.906], [-4.838, 4.68, -4.91], [-6.465, 1.869, -4.906], [-1.62, 4.67, -4.921], [-3.22, 1.866, -4.908], [-11.336, 4.675, -2.929], [0.0, 1.87, -2.929], [-8.097, 4.675, -2.929], [-9.716, 1.87, -2.929], [-4.858, 4.675, -2.929], [-6.478, 1.87, -2.929], [-1.619, 4.675, -2.929], [-3.239, 1.87, -2.929], [-9.716, 0.0, -2.296], [-11.336, 2.805, -2.296], [-6.478, 0.0, -2.296], [-8.097, 2.805, -2.296], [-3.239, 0.0, -2.296], [-4.858, 2.805, -2.296], [0.0, 0.0, -2.296], [-1.619, 2.805, -2.296], [-9.716, 0.0, -0.316], [-11.336, 2.805, -0.316], [-6.478, 0.0, -0.316], [-8.097, 2.805, -0.316], [-3.239, 0.0, -0.316], [-4.858, 2.805, -0.316], [0.0, 0.0, -0.316], [-1.619, 2.805, -0.316], [-11.336, 4.675, 0.316], [0.0, 1.87, 0.316], [-8.097, 4.675, 0.316], [-9.716, 1.87, 0.316], [-4.858, 4.675, 0.316], [-6.478, 1.87, 0.316], [-1.619, 4.675, 0.316], [-3.239, 1.87, 0.316], [-11.336, 4.675, 2.296], [0.0, 1.87, 2.296], [-8.097, 4.675, 2.296], [-9.716, 1.87, 2.296], [-4.858, 4.675, 2.296], [-6.478, 1.87, 2.296], [-1.619, 4.675, 2.296], [-3.239, 1.87, 2.296], [-9.716, 0.0, 2.929], [-11.336, 2.805, 2.929], [-6.478, 0.0, 2.929], [-8.097, 2.805, 2.929], [-3.239, 0.0, 2.929], [-4.858, 2.805, 2.929], [0.0, 0.0, 2.929], [-1.619, 2.805, 2.929], [-9.712, 0.004, 4.913], [-11.331, 2.802, 4.92], [-6.484, 0.004, 4.912], [-8.097, 2.807, 4.916], [-3.241, -0.002, 4.911], [-4.865, 2.802, 4.92], [0.001, -0.002, 4.91], [-1.62, 2.801, 4.912], [-11.331, 4.679, 5.514], [-0.0, 1.866, 5.52], [-8.097, 4.673, 5.529], [-9.708, 1.867, 5.539], [-4.868, 4.678, 5.514], [-6.487, 1.866, 5.541], [-1.62, 4.672, 5.512], [-3.241, 1.867, 5.519], [-8.095, 4.669, 7.518], [-4.872, 4.688, 7.503], [-11.329, 4.69, 7.504], [-12.96, 1.86, 7.514], [-3.236, 1.865, 7.513], [-1.619, 4.669, 7.499], [-9.699, 1.865, 7.54], [-6.494, 1.86, 7.541], [-11.337, 2.815, 8.068], [-4.862, 2.815, 8.073], [-1.619, 2.809, 8.109], [-3.24, 5.594, 8.101], [-8.095, 2.823, 8.155], [-12.96, 5.594, 8.117], [-9.706, 5.594, 8.145], [-6.489, 5.594, 8.16], [-11.328, 2.818, 10.054], [-4.875, 2.817, 10.057], [-1.616, 2.807, 10.113], [-3.224, 5.577, 10.091], [-12.985, 5.572, 10.111], [-9.687, 5.605, 10.138], [-6.509, 5.602, 10.156], [-8.095, 2.841, 10.183], [-9.722, 1.877, 10.635], [-6.475, 1.875, 10.663], [-3.257, 1.859, 10.662], [-1.636, 4.644, 10.848], [-12.94, 1.856, 10.68], [-11.321, 4.662, 10.839], [-4.868, 4.66, 10.851], [-8.099, 4.687, 10.988], [-3.672, 0.424, 12.869], [-12.399, 0.431, 12.883], [-3.659, 3.248, 12.885], [-12.413, 3.242, 12.899], [-9.885, 4.584, 13.128], [-6.194, 4.592, 13.17], [-5.896, 1.814, 13.464], [-10.173, 1.807, 13.466], [-1.567, 1.831, 13.673], [-8.059, 4.624, 14.993], [-3.711, 4.657, 15.109], [-12.433, 4.654, 15.114], [-1.598, 3.223, 16.124], [-5.894, 3.217, 15.971], [-10.229, 3.215, 15.95], [-1.597, 0.457, 16.148], [-5.922, 0.449, 15.978], [-10.206, 0.444, 15.972], [-12.347, 1.84, 17.151], [-3.788, 1.834, 17.186], [-8.066, 1.846, 17.066], [-1.609, 4.638, 18.481], [-5.901, 4.644, 18.37], [-10.228, 4.634, 18.343], [-3.772, 3.24, 19.56], [-8.066, 3.231, 19.445], [-12.372, 3.227, 19.503], [-3.776, 0.434, 19.571], [-8.074, 0.445, 19.446], [-12.373, 0.444, 19.497], [-1.6, 1.841, 20.655], [-5.931, 1.842, 20.636], [-10.211, 1.828, 20.645]]}, "structure_relaxed_in_r2scan": {"lattice_angstrom": [[0.0, 5.61, 0.0], [-12.955, 0.0, 0.0], [-2.113, -1.031, 36.958]], "species": ["Sb", "Sb", "Sb", "Pd", "Pd", "Pd", "Pd", "Pd", "Pd", "Sb", "Sb", "Sb", "Pd", "Pd", "O", "O", "O", "O", "O", "O", "O", "O", "Zn", "Zn", "Zn", "Zn", "Zn", "Zn", "Zn", "Zn", "O", "O", "O", "O", "O", "O", "O", "O", "Zn", "Zn", "Zn", "Zn", "Zn", "Zn", "Zn", "Zn", "O", "O", "O", "O", "O", "O", "O", "O", "Zn", "Zn", "Zn", "Zn", "Zn", "Zn", "Zn", "Zn", "O", "O", "O", "O", "O", "O", "O", "O", "Zn", "Zn", "Zn", "Zn", "Zn", "Zn", "Zn", "Zn", "O", "O", "O", "O", "O", "O", "O", "O", "Zn", "Zn", "Zn", "Zn", "Zn", "Zn", "Zn", "Zn", "O", "O", "O", "O", "O", "O", "O", "O", "Zn", "Zn", "Zn", "Zn", "Zn", "Zn", "Zn", "Zn", "O", "O", "O", "O", "O", "O", "O", "O", "Zn", "Zn", "Zn", "Zn", "Zn", "Zn", "Zn", "Zn", "O", "O", "O", "O", "O", "O", "O", "O", "Zn", "Zn", "Zn", "Zn", "Zn", "Zn", "Zn", "Zn", "O", "O", "O", "O", "O", "O", "O", "O", "Zn", "Zn", "Zn", "Zn", "Zn", "Zn", "Zn", "Zn", "Pd", "Pd", "Pd", "Pd", "Pd", "Pd", "Sb", "Sb", "Sb", "Sb", "Sb", "Sb", "Pd", "Pd", "Pd", "Pd", "Pd", "Pd", "Sb", "Sb", "Sb", "Sb", "Sb", "Sb", "Pd", "Pd", "Pd", "Pd", "Pd", "Pd", "Sb", "Sb", "Sb"], "cartesian_positions_angstrom": [[-5.935, 0.062, -15.193], [-10.263, 0.061, -15.169], [-1.616, 0.059, -15.005], [-8.102, 4.243, -14.162], [-8.098, 1.48, -14.131], [-3.774, 1.472, -14.062], [-12.413, 1.471, -14.06], [-12.42, 4.255, -14.056], [-3.764, 4.256, -14.045], [-1.613, 2.842, -13.033], [-5.722, 2.854, -12.757], [-10.479, 2.858, -12.747], [-6.146, 0.025, -12.66], [-10.056, 0.031, -12.643], [-1.622, 2.8, -10.962], [-4.963, 2.805, -10.804], [-11.229, 2.807, -10.791], [-3.251, 5.591, -10.732], [0.013, 5.593, -10.716], [-6.46, 5.608, -10.551], [-9.726, 5.609, -10.542], [-8.093, 2.798, -10.611], [-3.284, 1.813, -10.242], [-12.911, 1.817, -10.238], [-1.62, 4.764, -10.217], [-8.092, 4.634, -10.093], [-4.796, 4.7, -10.083], [-11.394, 4.704, -10.076], [-9.616, 1.846, -9.955], [-6.572, 1.842, -9.959], [-3.235, 1.894, -8.246], [-0.005, 1.896, -8.242], [-1.62, 4.67, -8.197], [-4.841, 4.659, -8.104], [-11.351, 4.66, -8.098], [-8.095, 4.677, -8.07], [-6.46, 1.869, -8.015], [-9.732, 1.87, -8.012], [-3.215, 0.023, -7.567], [-0.024, 0.023, -7.568], [-8.095, 2.82, -7.45], [-1.621, 2.818, -7.571], [-6.464, 5.58, -7.48], [-9.726, 5.581, -7.479], [-4.814, 2.8, -7.486], [-11.38, 2.8, -7.483], [-9.728, -0.007, -5.498], [-11.358, 2.803, -5.509], [-6.465, -0.007, -5.499], [-8.096, 2.803, -5.478], [-3.225, 0.008, -5.568], [-4.835, 2.803, -5.511], [-0.014, 0.008, -5.568], [-1.62, 2.805, -5.578], [-11.359, 4.68, -4.914], [-0.02, 1.863, -4.911], [-8.096, 4.682, -4.901], [-9.728, 1.869, -4.909], [-4.835, 4.68, -4.913], [-6.465, 1.869, -4.909], [-1.619, 4.67, -4.928], [-3.22, 1.863, -4.91], [-11.336, 4.675, -2.929], [0.0, 1.87, -2.929], [-8.097, 4.675, -2.929], [-9.716, 1.87, -2.929], [-4.858, 4.675, -2.929], [-6.478, 1.87, -2.929], [-1.619, 4.675, -2.929], [-3.239, 1.87, -2.929], [-9.716, 0.0, -2.296], [-11.336, 2.805, -2.296], [-6.478, 0.0, -2.296], [-8.097, 2.805, -2.296], [-3.239, 0.0, -2.296], [-4.858, 2.805, -2.296], [0.0, 0.0, -2.296], [-1.619, 2.805, -2.296], [-9.716, 0.0, -0.316], [-11.336, 2.805, -0.316], [-6.478, 0.0, -0.316], [-8.097, 2.805, -0.316], [-3.239, 0.0, -0.316], [-4.858, 2.805, -0.316], [0.0, 0.0, -0.316], [-1.619, 2.805, -0.316], [-11.336, 4.675, 0.316], [0.0, 1.87, 0.316], [-8.097, 4.675, 0.316], [-9.716, 1.87, 0.316], [-4.858, 4.675, 0.316], [-6.478, 1.87, 0.316], [-1.619, 4.675, 0.316], [-3.239, 1.87, 0.316], [-11.336, 4.675, 2.296], [0.0, 1.87, 2.296], [-8.097, 4.675, 2.296], [-9.716, 1.87, 2.296], [-4.858, 4.675, 2.296], [-6.478, 1.87, 2.296], [-1.619, 4.675, 2.296], [-3.239, 1.87, 2.296], [-9.716, 0.0, 2.929], [-11.336, 2.805, 2.929], [-6.478, 0.0, 2.929], [-8.097, 2.805, 2.929], [-3.239, 0.0, 2.929], [-4.858, 2.805, 2.929], [0.0, 0.0, 2.929], [-1.619, 2.805, 2.929], [-9.712, 0.003, 4.907], [-11.33, 2.8, 4.915], [-6.483, 0.003, 4.906], [-8.097, 2.803, 4.91], [-3.241, -0.002, 4.904], [-4.865, 2.8, 4.914], [0.002, -0.003, 4.903], [-1.619, 2.799, 4.904], [-11.33, 4.678, 5.524], [-0.0, 1.866, 5.529], [-8.097, 4.672, 5.534], [-9.708, 1.866, 5.549], [-4.865, 4.678, 5.523], [-6.486, 1.865, 5.548], [-1.619, 4.671, 5.517], [-3.239, 1.867, 5.529], [-8.096, 4.67, 7.511], [-4.867, 4.69, 7.5], [-11.328, 4.691, 7.501], [-12.96, 1.863, 7.51], [-3.233, 1.866, 7.51], [-1.619, 4.669, 7.491], [-9.698, 1.862, 7.536], [-6.494, 1.861, 7.534], [-11.336, 2.815, 8.089], [-4.859, 2.816, 8.09], [-1.617, 2.814, 8.136], [-3.234, 5.596, 8.126], [-8.095, 2.826, 8.173], [-12.961, 5.596, 8.136], [-9.705, 5.592, 8.172], [-6.488, 5.593, 8.174], [-11.322, 2.814, 10.06], [-4.868, 2.815, 10.062], [-1.614, 2.805, 10.121], [-3.215, 5.58, 10.102], [-12.982, 5.578, 10.111], [-9.685, 5.596, 10.154], [-6.501, 5.599, 10.154], [-8.091, 2.841, 10.18], [-9.712, 1.876, 10.667], [-6.475, 1.876, 10.682], [-3.251, 1.858, 10.69], [-1.623, 4.643, 10.925], [-12.935, 1.856, 10.705], [-11.33, 4.662, 10.857], [-4.857, 4.662, 10.857], [-8.088, 4.686, 11.025], [-3.646, 0.402, 12.9], [-12.483, 0.404, 12.913], [-3.636, 3.275, 12.896], [-12.492, 3.267, 12.908], [-9.888, 4.59, 13.136], [-6.24, 4.592, 13.143], [-5.844, 1.816, 13.472], [-10.279, 1.811, 13.46], [-1.59, 1.84, 13.689], [-8.062, 4.626, 15.02], [-3.699, 4.657, 15.178], [-12.453, 4.65, 15.175], [-1.599, 3.214, 16.166], [-5.889, 3.228, 15.976], [-10.245, 3.226, 15.944], [-1.592, 0.46, 16.177], [-5.926, 0.444, 15.974], [-10.215, 0.439, 15.96], [-12.331, 1.834, 17.129], [-3.808, 1.827, 17.164], [-8.066, 1.851, 17.029], [-1.604, 4.637, 18.503], [-5.919, 4.642, 18.364], [-10.209, 4.634, 18.344], [-3.785, 3.252, 19.518], [-8.055, 3.232, 19.448], [-12.362, 3.232, 19.478], [-3.788, 0.419, 19.524], [-8.047, 0.437, 19.439], [-12.367, 0.431, 19.475], [-1.591, 1.838, 20.558], [-5.927, 1.845, 20.566], [-10.198, 1.819, 20.559]]}}], "notes_on_the_results": {"notes": ["at electron barriers under 0.37 eV the Fermi level is inside r²SCAN's own conduction band, whose electrons may hold the barrier up", "the search could add or remove atoms at the chemical potentials given, as if from a reservoir, and the interface energy includes what that gained; had the two crystals been their only source, with pure elements left over, the same cells would give 1.28 J/m², or less if those elements reacted in turn"]}, "run_times": ["structure search with the learned potential PET-MAD, 2 runs (166 to 191 atoms): 774 to 996 s each on 16 vCPUs (AMD EPYC).", "r²SCAN relaxation in our DFT code, 2 runs (166 to 191 atoms): 299 to 360 s each on 16 vCPUs (Intel Xeon).", "r²SCAN single point in our DFT code (166 atoms): 1,663 s on 16 vCPUs (Intel Xeon).", "r²SCAN single point in our DFT code (191 atoms): 677 s on 16 vCPUs (Intel Xeon)."]}